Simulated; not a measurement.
{"formula": "PtZnSi", "space_group": "Pnma", "property": "orbital make-up of the electronic states", "method": {"name": "r²SCAN, with Löwdin's projections of the states", "program": "our DFT code", "known_error": "In our tests on 61 crystals, our DFT code and VASP agreed within 0.05 eV on a centre and 1 point on a share nine times in ten, but another choice of orbitals often changes a share by 10 to 60% of itself, and typically moves a centre by 0.1 eV, or by 0.3 for an early metal's d and 0.7 for a metal's p."}, "notes": ["Our DFT code projects the states on free atoms' orbitals, made orthogonal by Löwdin's method, and our own script averages over energy, so counts and shares are approximate.", "A shell's centre is the mean energy of the middle 80% of its filled states, over all its element's atoms, and its marks are the means around their 10% and 90% points. Its count includes its share of the bonds, so a formally empty shell has one too.", "In our tests against measurement (in arXiv:1505.05245 and arXiv:2007.11150), r²SCAN put the d states of Zn and Cd 1.6 to 3.2 eV too high.", "Energies are from the Fermi level, and states are counted down to −12 eV, or −17 for Zn 3d and Si 3p. A shell may have gaps between its marks, so its centre is a mean and needn't be a level. Weight in a distant band can pull a mark far out, and the centre too.", "Densities of states are of both spins, and are converged to about 5%, except beside narrow peaks and in dips. Those at the Fermi level are averaged over about 0.1 eV, so beside a steep edge they take in its tail.", "The rest of the states lies in shells that aren't named, such as most elements' outer s, or in no orbital, as between the atoms. Most metals' empty p shells aren't projected on, so their neighbours' counts and shares take in part of that weight.", "These states are calculated without spin–orbit coupling, which would split Pt 5d."], "values": {"filled_shells": {"Pt 5d": {"electrons_per_atom": 9.1, "centre_eV": -4.86, "lower_mark_eV": -7.3, "upper_mark_eV": -2.8}, "Zn 3d": {"electrons_per_atom": 10.0, "centre_eV": -7.94, "lower_mark_eV": -8.3, "upper_mark_eV": -7.0}, "Si 3p": {"electrons_per_atom": 3.1, "centre_eV": -4.99, "lower_mark_eV": -9.0, "upper_mark_eV": -1.0}}, "states_at_the_fermi_level_per_eV_per_atom": 0.21, "mean_states_per_eV_per_atom_in_ranges_from_the_fermi_level": {"−1.5 to 0 eV": 0.26, "−0.3 to 0 eV": 0.21, "0 to 0.3 eV": 0.23, "0 to 1.5 eV": 0.28}, "shares_at_the_fermi_level_percent": {"Si 3p": 36, "Pt 5d": 26, "Zn 3d": 2, "the rest": 37}, "states_at_the_fermi_level_per_eV_per_atom_of_its_element": {"Pt 5d": 0.16, "Zn 3d": 0.01, "Si 3p": 0.23}}, "structure": {"cell": {"a": 6.089, "b": 3.734, "c": 7.832}, "sites": [["Pt", "4c", 0.217, 0.25, 0.1515], ["Zn", "4c", 0.4577, 0.25, 0.8514], ["Si", "4c", 0.3397, 0.25, 0.4533]], "relaxed_in": "r²SCAN", "starting_structure": "a calculated one from the Alexandria database"}, "ground_state": {"method": "r²SCAN", "program": "our DFT code", "energy_above_hull_meV_per_atom": 37, "magnetic_order": "none"}, "notes_on_the_results": {"notes": ["Within 1.5 eV of the Fermi level the density of states, per eV and atom and averaged over about 0.1 eV, is highest (0.33) at +0.80 eV. Within 1.5 eV of the Fermi level it is lowest (0.20) at −0.10 eV.", "The remaining notes are on the crystal's structure and ground state.", "The crystal lies 37 meV per atom above another structure of this formula, one built by analogy with a form of PtBeSi, in space group Pnma too but with its atoms arranged differently."]}, "run_times": {"this_property": ["Our DFT code, r²SCAN single point with density of states (12 atoms, 300 k-points, 1,782-point k-mesh for the density of states): 29 s on 16 vCPUs (AMD EPYC)."]}}